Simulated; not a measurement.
{"formula": "PmZnSbO", "space_group": "P4/nmm", "property": "orbital make-up of the electronic states", "method": {"name": "r²SCAN, with Löwdin's projections of the states", "program": "our DFT code", "known_error": "In our tests on 61 crystals, our DFT code and VASP agreed within 0.05 eV on a centre and 1 point on a share nine times in ten, but another choice of orbitals often changes a share by 10 to 60% of itself, and typically moves a centre by 0.1 eV, or by 0.3 for an early metal's d and 0.7 for a metal's p."}, "notes": ["Our DFT code projects the states on free atoms' orbitals, made orthogonal by Löwdin's method, and our own script averages over energy, so counts and shares are approximate.", "A shell's centre is the mean energy of the middle 80% of its filled states, over all its element's atoms, and its marks are the means around their 10% and 90% points. Its count includes its share of the bonds, so a formally empty shell has one too.", "What a shell has below the lowest energy that is counted, as in the 2s bands of N, O and F, is left out, so its count can be short.", "In our tests against measurement (in arXiv:1505.05245 and arXiv:2007.11150), r²SCAN put the d states of Zn and Cd 1.6 to 3.2 eV too high.", "Energies are from the valence-band top, and states are counted down to −12 eV, or −17 for Zn 3d and Sb 5s. A shell may have gaps between its marks, so its centre is a mean and needn't be a level. Weight in a distant band can pull a mark far out, and the centre too.", "The shares of the highest filled and the lowest empty state are means over any states that are degenerate with them. Those within 0.3 eV can differ, since a flatter band nearby can outweigh that state.", "The d shell of Pm is wide enough to take in part of the neighbours' states, so its weight in the filled states can be too high.", "These states are calculated without spin–orbit coupling, which would split Sb 5p.", "The remaining notes are on the crystal's structure and ground state.", "Pm is calculated as trivalent, with its 4f electrons held in the core, so their moment and levels are left out. Its PAW file is pslibrary's, regenerated with an added f projector that was set by agreement with VASP.", "With spin–orbit coupling a gap in r²SCAN is usually too narrow, so it needn't be nearer the real one than the gap without.", "The ground state's values with spin–orbit coupling are our DFT code's without it, plus the changes that VASP finds in r²SCAN, since our DFT code can't add it with our PAW files that hold 4f electrons in the core."], "caution": "Some of these results are doubtful; see the notes after them.", "structure": {"origin_choice": 2, "cell": {"a": 4.148, "c": 9.533}, "sites": [["Pm", "2c", 0.25, 0.25, 0.3844], ["Zn", "2a", 0.75, 0.25, 0], ["Sb", "2c", 0.25, 0.25, 0.8175], ["O", "2b", 0.75, 0.25, 0.5]], "relaxed_in": "r²SCAN", "starting_structure": "a guess, made by putting other elements into another crystal's structure, and relaxing or resizing it with learned potentials"}, "values": {"filled_shells": {"Pm 5d": {"electrons_per_atom": 1.4, "centre_eV": -4.7, "lower_mark_eV": -6.8, "upper_mark_eV": -2.0}, "Zn 3d": {"electrons_per_atom": 10.0, "centre_eV": -7.87, "lower_mark_eV": -8.1, "upper_mark_eV": -7.6}, "Sb 5s": {"electrons_per_atom": 1.7, "centre_eV": -9.62, "lower_mark_eV": -11.0, "upper_mark_eV": -5.1}, "Sb 5p": {"electrons_per_atom": 4.4, "centre_eV": -2.82, "lower_mark_eV": -5.8, "upper_mark_eV": -0.9}, "O 2p": {"electrons_per_atom": 4.8, "centre_eV": -4.63, "lower_mark_eV": -5.5, "upper_mark_eV": -3.5}}, "shares_within_0.3_eV_of_the_valence_band_top_percent": {"Sb 5p": 82, "Pm 5d": 9, "O 2p": 3, "Zn 3d": 2, "the rest": 3}, "shares_within_0.3_eV_of_the_conduction_band_bottom_percent": {"Pm 5d": 21, "Sb 5p": 9, "O 2p": 1, "Zn 3d": 1, "the rest": 68}, "shares_of_the_highest_filled_state_percent": {"Sb 5p": 82, "Pm 5d": 9, "O 2p": 6, "Zn 3d": 2, "the rest": 2}, "shares_of_the_lowest_empty_state_percent": {"Pm 5d": 9, "Zn 3d": 1, "the rest": 91}}, "ground_state": {"method": "r²SCAN", "program": "our DFT code", "energy_above_hull_meV_per_atom": 0, "magnetic_order_without_4f_moments": "none"}, "notes_on_the_results": {"notes": ["The rest of the states lies in shells that aren't named, such as most elements' outer s, or in no orbital, as between the atoms. At the conduction-band bottom it is so large that the named shells are a poor description. Most metals' empty p shells aren't projected on, so their neighbours' counts and shares take in part of that weight.", "The remaining notes are on the crystal's structure and ground state.", "The ground state's band edges weren't searched for again with spin–orbit coupling, so its gap with that may be too wide.", "Without spin–orbit coupling, a narrow gap in r²SCAN of a compound of Sb, Te, Hg or Tl can be too wide as well as too narrow."]}, "run_times": {"this_property": ["Our DFT code, r²SCAN single point with density of states (8 atoms, 147 k-points, 1,176-point k-mesh for the density of states): 19 s on 16 vCPUs (Intel Xeon)."]}}